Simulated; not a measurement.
{"material": "amorphous Si₇₄H₂₆ at 1.964 g/cm³", "family": "covalent amorphous films", "design": {"base": "Si", "second": "H", "second_percent": 26, "third": null, "third_percent": 0, "fourth": null, "fourth_percent": 0, "packing": 89}, "nominal_atomic_percent": {"H": 26.0, "Si": 74.0}, "method": "One cell of this glass, which learned potentials quenched from the melt and DFT then relaxed. One cell's values scatter about the glass's. Springs hindered gas molecules from forming while it was hot, and where there is Si they also hinder any O from bonding to C or H. The density is an input. So fast a quench leaves far more dangling bonds than a real film has, and the composition may really crystallise or unmix. VASP then calculated the cells in r²SCAN+rVV10 at one k-point, without spin. A cell counts as relaxed if no force is over 0.15 eV/Å. A learned potential proposes how the ions follow a strain or a field, and directions in which it slides are pinned. That can leave one cell's modulus a fifth too high. The moduli are Voigt's averages, an upper bound. Neighbours are counted within 0.4 Å of the sum of their covalent radii but not across four-membered rings, and their means are over the atoms other than hydrogen. The mean bond length averages each kind of bond's median, and leaves out bonds to hydrogen. The formation energy is from the elements' crystals and molecules, whose runs had their own cutoff and k-meshes, with no correction. The electrons' responses are plain r²SCAN's. The spectrum is of independent electrons on a finer mesh, with the empty bands raised by HSE06's shift. The index is at 633 nm, from ε∞ in a finite field, with that spectrum's dispersion. A defect's absorption can pull a cell's index below √ε∞.", "check_against_measurements": {"summary": "Against measurements on deposited films, at their measured densities, this method's mean error, and its root-mean-square error in a change, were: Young's modulus 15% high and 31% (9 cases, and 4 with no value); index 31% high and 76% (10 cases, and 7 with no value); dielectric constant κ 4% low and 23% (13 cases, and 1 with no value). Over amorphous materials of all sorts, they were 1% high and 2% for 50 bond lengths, and 1% high and 13% for 53 coordination numbers. The index did no better than predicting no change. No formation energy or thermal conductivity was compared.", "properties": {"Young's modulus": {"bar": "missed, with an error in a change of 31%, against a bar of 22% and 143% for predicting no change", "least_change_taken_as_resolved": "37%"}, "dielectric constant κ": {"bar": "missed, with an error in a change of 23%, against a bar of 15% and 40% for predicting no change", "least_change_taken_as_resolved": "27%"}, "mean bond length": {"bar": "missed, with an error in a change of 2.7% among films, against a bar of 2% and 22% for predicting no change", "least_change_taken_as_resolved": "4%"}, "mean coordination number": {"bar": "missed, with an error in a change of 13% (15% among films), against a bar of 10% and 69% for predicting no change", "least_change_taken_as_resolved": "17%"}}, "failed": {"refractive index": "an error in a change of 76%, against a bar of 3.5% and 18% for predicting no change"}}, "atoms_in_the_cell": {"H": 32, "Si": 91}, "density_g_per_cm3": 1.964, "youngs_modulus_gpa": 63.248, "mean_coordination": 3.956, "mean_bond_length_angstrom": 2.347, "formation_energy_ev_per_atom": 0.209, "pressure_gpa": 0.612, "bulk_modulus_gpa": 45.04, "shear_modulus_gpa": 24.98, "hse06_gap_between_levels_at_gamma_ev": 0.112, "failures": ["It gave no response to a field. Its gap in r²SCAN is under 0.25 eV, which is too narrow for a finite field."], "structure_from_the_learned_potential": {"cubic_cell_side_angstrom": 12.982, "positions_angstrom": {"H": [[10.809, 0.781, 6.215], [2.487, 9.402, 2.186], [1.932, 9.1, 6.752], [2.402, 1.553, 3.817], [0.782, 0.492, 11.049], [3.354, 11.213, 3.162], [0.701, 0.305, 4.918], [3.595, 6.981, 8.386], [4.001, 9.287, 6.026], [4.134, 8.207, 4.208], [1.431, 2.299, 12.254], [4.17, 11.606, 6.421], [12.929, 5.413, 7.037], [1.085, 10.755, 2.074], [1.59, 6.181, 9.999], [12.864, 11.604, 3.833], [0.533, 3.693, 9.895], [2.591, 0.904, 8.568], [3.328, 11.897, 11.684], [3.859, 1.172, 6.633], [2.947, 10.376, 8.284], [2.556, 1.679, 10.826], [9.215, 2.455, 1.109], [1.12, 3.336, 7.344], [0.797, 0.005, 7.876], [4.816, 4.59, 5.126], [2.513, 4.535, 8.397], [4.537, 0.702, 0.64], [3.966, 3.186, 1.294], [0.781, 4.932, 11.742], [5.656, 7.583, 5.286], [2.887, 11.707, 0.848]], "Si": [[10.758, 0.821, 7.715], [9.828, 9.422, 11.267], [3.371, 1.654, 9.586], [4.235, 7.271, 3.066], [6.231, 11.289, 1.472], [4.568, 6.922, 11.314], [5.68, 0.232, 4.204], [0.71, 6.961, 3.208], [6.938, 7.656, 6.028], [10.425, 7.408, 7.728], [6.979, 9.917, 6.729], [8.618, 5.05, 1.374], [3.68, 3.916, 9.07], [4.881, 10.456, 5.784], [1.412, 11.632, 0.93], [6.348, 1.874, 2.718], [1.237, 4.39, 1.465], [11.467, 9.537, 12.969], [0.496, 7.191, 9.927], [5.923, 4.829, 11.938], [12.814, 3.777, 6.753], [1.668, 4.871, 3.744], [0.435, 2.515, 0.358], [6.05, 10.406, 12.289], [4.65, 7.74, 9.131], [10.809, 0.516, 11.908], [8.781, 5.988, 8.524], [5.287, 1.303, 6.228], [6.014, 0.56, 0.841], [5.316, 0.436, 10.028], [10.429, 8.128, 5.503], [2.569, 7.57, 12.539], [10.243, 9.4, 8.935], [7.92, 12.439, 4.205], [9.405, 5.872, 10.772], [11.516, 7.145, 0.243], [5.001, 3.695, 2.236], [12.705, 7.004, 7.785], [3.808, 4.579, 11.278], [8.444, 1.686, 3.781], [10.546, 10.467, 5.739], [11.173, 4.079, 3.094], [6.341, 5.238, 1.162], [6.629, 0.901, 8.158], [5.862, 3.552, 5.951], [12.352, 5.707, 1.828], [9.004, 3.911, 7.491], [4.47, 11.393, 10.869], [11.953, 10.385, 7.616], [12.543, 8.487, 4.519], [6.555, 6.66, 8.098], [9.084, 4.954, 3.728], [11.08, 0.126, 1.266], [12.068, 3.915, 10.193], [4.809, 11.207, 3.486], [7.348, 3.026, 8.861], [5.698, 4.47, 8.062], [8.038, 10.88, 11.138], [2.392, 7.961, 1.863], [0.341, 0.592, 1.654], [6.834, 1.116, 11.692], [8.678, 12.768, 8.303], [8.64, 7.157, 4.478], [12.654, 12.514, 10.805], [1.992, 5.324, 12.507], [8.755, 0.075, 10.847], [8.565, 11.519, 6.171], [11.796, 10.58, 3.776], [8.411, 7.651, 11.853], [0.357, 10.64, 12.038], [9.302, 7.226, 0.957], [8.099, 10.456, 8.778], [7.488, 3.271, 11.202], [0.933, 1.299, 3.84], [11.699, 6.165, 11.035], [6.119, 7.496, 1.734], [8.106, 8.395, 2.606], [8.282, 10.763, 2.486], [3.974, 5.046, 3.799], [12.516, 12.457, 8.464], [9.396, 4.048, 12.317], [3.469, 9.766, 9.538], [10.122, 2.076, 2.23], [6.189, 8.109, 12.443], [1.644, 9.009, 10.907], [11.379, 2.77, 12.068], [12.978, 3.391, 4.467], [8.132, 3.482, 5.295], [11.081, 3.125, 8.16], [10.548, 10.887, 1.795], [0.478, 8.834, 6.617]]}}, "structure_relaxed_by_dft": {"cubic_cell_side_angstrom": 12.982, "positions_angstrom": {"H": [[10.804, 0.835, 6.233], [2.439, 9.437, 2.15], [1.917, 9.155, 6.799], [2.528, 1.711, 3.591], [0.733, 0.541, 11.076], [3.335, 11.166, 3.198], [1.01, 0.307, 4.807], [3.573, 6.986, 8.327], [4.046, 9.198, 6.046], [4.082, 8.279, 4.144], [1.432, 2.389, 12.189], [4.164, 11.537, 6.464], [0.05, 5.26, 7.026], [0.97, 10.738, 2.033], [1.628, 6.223, 9.985], [12.85, 11.662, 3.781], [0.573, 3.709, 9.892], [2.588, 0.853, 8.669], [3.292, 11.897, 11.685], [3.886, 1.136, 6.713], [2.934, 10.424, 8.288], [2.611, 1.686, 10.919], [9.229, 2.458, 1.087], [1.096, 2.975, 7.308], [0.816, 0.016, 7.878], [4.748, 4.732, 5.222], [2.487, 4.485, 8.367], [4.409, 0.688, 0.768], [3.936, 3.226, 1.408], [0.723, 4.975, 11.734], [5.701, 7.642, 5.165], [2.895, 11.584, 0.866]], "Si": [[10.736, 0.846, 7.74], [9.813, 9.467, 11.267], [3.389, 1.634, 9.651], [4.208, 7.302, 3.03], [6.198, 11.279, 1.495], [4.523, 6.953, 11.31], [5.683, 0.187, 4.273], [0.707, 6.977, 3.195], [6.945, 7.684, 5.981], [10.468, 7.405, 7.732], [7.023, 9.935, 6.726], [8.623, 5.041, 1.366], [3.671, 3.886, 9.043], [4.896, 10.403, 5.816], [1.409, 11.59, 0.898], [6.307, 1.874, 2.813], [1.235, 4.393, 1.461], [11.478, 9.53, 12.946], [0.504, 7.214, 9.874], [5.847, 4.722, 12.015], [12.858, 3.623, 6.737], [1.658, 4.887, 3.723], [0.441, 2.538, 0.313], [6.018, 10.389, 12.313], [4.621, 7.729, 9.105], [10.772, 0.517, 11.932], [8.759, 6.009, 8.457], [5.327, 1.228, 6.326], [5.899, 0.571, 0.935], [5.34, 0.432, 10.103], [10.475, 8.143, 5.512], [2.525, 7.616, 12.5], [10.238, 9.402, 8.93], [7.923, 12.396, 4.165], [9.407, 5.9, 10.71], [11.5, 7.133, 0.227], [4.973, 3.721, 2.369], [12.753, 6.936, 7.729], [3.751, 4.609, 11.248], [8.456, 1.654, 3.762], [10.553, 10.488, 5.719], [11.184, 4.068, 3.094], [6.335, 5.208, 1.224], [6.665, 0.833, 8.239], [5.876, 3.464, 5.926], [12.334, 5.715, 1.825], [9.001, 3.884, 7.503], [4.455, 11.389, 10.892], [11.924, 10.436, 7.619], [12.586, 8.517, 4.531], [6.514, 6.651, 8.037], [9.093, 4.94, 3.745], [11.13, 0.131, 1.264], [12.103, 3.94, 10.181], [4.793, 11.179, 3.527], [7.338, 2.991, 8.873], [5.702, 4.428, 8.034], [8.007, 10.922, 11.183], [2.365, 7.995, 1.82], [0.409, 0.596, 1.593], [6.772, 1.153, 11.826], [8.701, 12.701, 8.297], [8.682, 7.164, 4.48], [12.616, 12.547, 10.8], [1.94, 5.37, 12.5], [8.685, 0.137, 10.906], [8.592, 11.573, 6.157], [11.814, 10.596, 3.766], [8.414, 7.669, 11.814], [0.345, 10.653, 11.996], [9.284, 7.225, 0.926], [8.086, 10.461, 8.822], [7.493, 3.27, 11.211], [1.081, 1.337, 3.732], [11.698, 6.201, 10.99], [6.122, 7.486, 1.735], [8.122, 8.396, 2.596], [8.29, 10.768, 2.435], [3.953, 5.135, 3.898], [12.512, 12.507, 8.456], [9.413, 4.093, 12.289], [3.477, 9.779, 9.517], [10.139, 2.073, 2.214], [6.195, 8.077, 12.438], [1.618, 9.039, 10.854], [11.379, 2.775, 12.041], [0.026, 3.342, 4.446], [8.146, 3.432, 5.308], [11.092, 3.136, 8.166], [10.573, 10.887, 1.773], [0.462, 8.873, 6.669]]}}, "run_times": ["melt and quenches on learned NEPs in LAMMPS, and an anneal on PET-MAD-S 1.6, 6 runs (123 atoms): 5,566 to 6,743 s each on 4 vCPUs (AMD EPYC).", "r²SCAN+rVV10 relaxation in VASP, 6 runs (123 atoms): 261 to 683 s each on 16 vCPUs (AMD EPYC, Intel Xeon).", "r²SCAN response to a field in VASP, with no result, 3 runs: 70 to 120 s each on 16 vCPUs (AMD EPYC).", "r²SCAN+rVV10 elastic constants in VASP, 6 runs (123 atoms): 576 to 2,217 s each on 16 vCPUs (AMD EPYC, Intel Xeon).", "HSE06 levels in VASP, 4 runs (123 atoms): 368 to 613 s each on 16 vCPUs (AMD EPYC).", "r²SCAN optical spectrum in VASP, 4 runs (123 atoms): 284 to 437 s each on 16 vCPUs (AMD EPYC, Intel Xeon).", "r²SCAN response to a field in VASP (123 atoms): 2,533 s on 16 vCPUs (AMD EPYC).", "r²SCAN response to a field in VASP (again, by damped steps, as the Born charges had missed their sum rule) (123 atoms): 6,319 s on 16 vCPUs (AMD EPYC).", "r²SCAN+rVV10 force constants in VASP (123 atoms): 532 s on 16 vCPUs (AMD EPYC)."]}